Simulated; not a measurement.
{"formula": "Na2BaSi2O6", "space_group": "P2_1", "property": "elastic stiffness", "method": {"name": "r²SCAN, from the stresses under strains of about 1% with the atoms relaxed, at 0 K", "program": "dft", "known_error": "In our tests of r²SCAN on semiconductors and insulators without moments, the bulk modulus was typically 6% from the measured one (167 crystals), and the shear modulus 4%, mostly too high (57)."}, "notes": ["The constants are the independent ones, in Voigt's notation, with x along a and y in the plane of a and b.", "The first three moduli are a polycrystal's, as Hill's means of Reuss's and Voigt's bounds, and they give the sound speeds and the Debye temperature. The hydrostatic bulk modulus is a single crystal's, in the limit of zero pressure. The minimum conductivity is Cahill's estimate of what vibrations alone would carry in the same solid fully disordered, at high temperature, and isn't the crystal's.", "An elastically stable crystal can still have unstable vibrations.", "The remaining notes are on the crystal's structure and ground state.", "The gap in r²SCAN is typically 20 to 30% too narrow, by our tests."], "structure": {"cell": {"a": 5.708, "b": 4.77, "c": 11.366, "beta": 91.47}, "sites": [["Na", "2a", 0.1818, -0.0022, 0.4851], ["Na", "2a", 0.3006, 0.5, 0.3211], ["Ba", "2a", 0.2518, 1.0121, 0.0971], ["Si", "2a", 0.2206, 0.9488, 0.8042], ["Si", "2a", 0.3218, 0.4567, 0.652], ["O", "2a", 0.0128, 0.5282, 0.1276], ["O", "2a", 0.1739, 0.6247, 0.7549], ["O", "2a", 0.2248, 0.5182, 0.5214], ["O", "2a", 0.2532, 0.1224, 0.679], ["O", "2a", 0.4024, 0.002, 0.3221], ["O", "2a", 0.4572, 0.9756, 0.8826]], "relaxed_in": "r²SCAN", "starting_structure": "a measured one from the Crystallography Open Database"}, "values": {"bulk_modulus_GPa": 62.5, "shear_modulus_GPa": 30.5, "young_modulus_GPa": 78.7, "poisson_ratio": 0.29, "elastically_stable": true, "elastic_constants_GPa": {"C11": 91.1, "C12": 28.7, "C13": 46.2, "C22": 118, "C23": 50.6, "C33": 114, "C44": 44.4, "C55": 18.9, "C66": 32.3, "C15": -1.1, "C25": -9.0, "C35": -0.9, "C46": -5.6}, "density_g_per_cm3": 3.6, "hydrostatic_bulk_modulus_GPa": 61.1, "bulk_modulus_bounds_GPa": [61.1, 63.8], "shear_modulus_bounds_GPa": [28.7, 32.3], "universal_anisotropy_index": 0.68, "bulk_over_shear_modulus": 2.05, "young_moduli_along_x_y_z_GPa": [71.7, 91.2, 78.4], "linear_compressibilities_along_x_y_z_per_TPa": [7.64, 5.43, 3.29], "longitudinal_sound_speed_km_per_s": 5.35, "transverse_sound_speed_km_per_s": 2.91, "mean_sound_speed_km_per_s": 3.25, "debye_temperature_K": 400, "minimum_lattice_thermal_conductivity_W_per_m_K": 1.1}, "ground_state": {"method": "r²SCAN", "program": "dft", "energy_above_hull_meV_per_atom": 8, "magnetic_order": "none"}, "run_times": {"this_property": ["r²SCAN relaxation in a fixed cell for the elastic constants, 9 runs (22 atoms, 60 k-points): from 44 s (3 steps) to 2.1 min (6 steps) on 4 vCPUs, summing to 13 min."]}}